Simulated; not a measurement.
{"formula": "HfTi2Pd", "space_group": "P4mm", "property": "orbital make-up of the electronic states", "method": {"name": "r²SCAN, with Löwdin's projections of the states", "program": "our DFT code", "known_error": "In our tests on 61 crystals, our DFT code and VASP agreed within 0.05 eV on a centre and 1 point on a share nine times in ten, but another choice of orbitals often changes a share by 10 to 60% of itself, and typically moves a centre by 0.1 eV, or by 0.3 for an early metal's d and 0.7 for a metal's p."}, "notes": ["Our DFT code projects the states on free atoms' orbitals, made orthogonal by Löwdin's method, and our own script averages over energy, so counts and shares are approximate.", "A shell's centre is the mean energy of the middle 80% of its filled states, over all its element's atoms, and its marks are the means around their 10% and 90% points. Its count includes its share of the bonds, so a formally empty shell has one too.", "Energies are from the Fermi level, and states are counted down to −12 eV, or −17 for Hf 5d and Ti 3d. A shell may have gaps between its marks, so its centre is a mean and needn't be a level. Weight in a distant band can pull a mark far out, and the centre too.", "Densities of states are of both spins, and are converged to about 5%, except beside narrow peaks and in dips. Those at the Fermi level are averaged over about 0.1 eV, so beside a steep edge they take in its tail.", "The rest of the states lies in shells that aren't named, such as most elements' outer s, or in no orbital, as between the atoms. Most metals' empty p shells aren't projected on, so their neighbours' counts and shares take in part of that weight.", "These states are calculated without spin–orbit coupling, which would split Hf 5d."], "structure": {"cell": {"a": 3.184, "c": 6.872}, "sites": [["Hf", "1a", 0, 0, 0], ["Ti", "1a", 0, 0, 0.4853], ["Ti", "1b", 0.5, 0.5, 0.7303], ["Pd", "1b", 0.5, 0.5, 0.2563]], "relaxed_in": "r²SCAN", "starting_structure": "a calculated one from the Alexandria database"}, "values": {"filled_shells": {"Hf 5d": {"electrons_per_atom": 3.1, "centre_eV": -1.83, "lower_mark_eV": -4.5, "upper_mark_eV": -0.3}, "Ti 3d": {"electrons_per_atom": 2.9, "centre_eV": -1.18, "lower_mark_eV": -3.4, "upper_mark_eV": -0.2}, "Pd 4d": {"electrons_per_atom": 9.2, "centre_eV": -4.05, "lower_mark_eV": -4.9, "upper_mark_eV": -2.5}}, "states_at_the_fermi_level_per_eV_per_atom": 0.91, "mean_states_per_eV_per_atom_in_ranges_from_the_fermi_level": {"−1.5 to 0 eV": 1.18, "−0.3 to 0 eV": 1.09, "0 to 0.3 eV": 0.92, "0 to 1.5 eV": 1.09}, "shares_at_the_fermi_level_percent": {"Ti 3d": 57, "Hf 5d": 24, "Pd 4d": 5, "the rest": 14}, "states_at_the_fermi_level_per_eV_per_atom_of_its_element": {"Hf 5d": 0.88, "Ti 3d": 1.04, "Pd 4d": 0.19}}, "ground_state": {"method": "r²SCAN", "program": "our DFT code", "energy_above_hull_meV_per_atom": 55, "magnetic_order": "none"}, "notes_on_the_results": {"notes": ["Within 1.5 eV of the Fermi level the density of states, per eV and atom and averaged over about 0.1 eV, is highest (2.03) at +0.95 eV. It stays above half of that from +0.43 to +1.18 eV. Within 1.5 eV of the Fermi level it is lowest (0.42) at +1.40 eV."]}, "run_times": {"this_property": ["Our DFT code, r²SCAN single point with density of states (4 atoms, 605 k-points, 4,410-point k-mesh for the density of states): 62 s on 4 vCPUs (Intel Xeon)."]}}